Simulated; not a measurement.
{"formula": "Cu6Zn3Al", "space_group": "P2_1/m", "property": "orbital make-up of the electronic states", "method": {"name": "r²SCAN, with Löwdin's projections of the states", "program": "our DFT code", "known_error": "In our tests on 61 crystals, our DFT code and VASP agreed within 0.05 eV on a centre and 1 point on a share nine times in ten, but another choice of orbitals often changes a share by 10 to 60% of itself, and typically moves a centre by 0.1 eV, or by 0.3 for an early metal's d and 0.7 for a metal's p."}, "notes": ["Our DFT code projects the states on free atoms' orbitals, made orthogonal by Löwdin's method, and our own script averages over energy, so counts and shares are approximate.", "A shell's centre is the mean energy of the middle 80% of its filled states, over all its element's atoms, and its marks are the means around their 10% and 90% points. Its count includes its share of the bonds, so a formally empty shell has one too.", "In our tests against measurement (in arXiv:1505.05245 and arXiv:2007.11150), r²SCAN put the d states of Zn and Cd 1.6 to 3.2 eV too high.", "Energies are from the Fermi level, and states are counted down to −12 eV, or −17 for Zn 3d and Al 3p. A shell may have gaps between its marks, so its centre is a mean and needn't be a level. Weight in a distant band can pull a mark far out, and the centre too.", "Densities of states are of both spins, and are converged to about 5%, except beside narrow peaks and in dips. Those at the Fermi level are averaged over about 0.1 eV, so beside a steep edge they take in its tail."], "caution": "Some of these results are doubtful; see the notes after them.", "structure": {"cell": {"a": 7.889, "b": 3.776, "c": 8.292, "beta": 94.13}, "sites": [["Cu", "2e", 0.0502, 0.25, 0.4028], ["Cu", "2e", 0.1511, 0.25, 0.701], ["Cu", "2e", 0.2472, 0.25, 1.0005], ["Cu", "2e", 0.4495, 0.25, 0.5995], ["Cu", "2e", 0.6481, 0.25, 0.2004], ["Cu", "2e", 0.8525, 0.25, 0.8015], ["Zn", "2e", 0.3487, 0.25, 0.3013], ["Zn", "2e", 0.5487, 0.25, 0.8988], ["Zn", "2e", 0.7529, 0.25, 0.4956], ["Al", "2e", 0.9455, 0.25, 0.1096]], "relaxed_in": "r²SCAN", "starting_structure": "a calculated one from the Alexandria database"}, "values": {"filled_shells": {"Cu 3d": {"electrons_per_atom": 9.8, "centre_eV": -3.46, "lower_mark_eV": -4.7, "upper_mark_eV": -2.4}, "Zn 3d": {"electrons_per_atom": 10.0, "centre_eV": -7.8, "lower_mark_eV": -8.3, "upper_mark_eV": -7.1}, "Al 3p": {"electrons_per_atom": 2.9, "centre_eV": -4.21, "lower_mark_eV": -8.2, "upper_mark_eV": -0.7}}, "states_at_the_fermi_level_per_eV_per_atom": 0.26, "mean_states_per_eV_per_atom_in_ranges_from_the_fermi_level": {"−1.5 to 0 eV": 0.32, "−0.3 to 0 eV": 0.27, "0 to 0.3 eV": 0.25, "0 to 1.5 eV": 0.21}, "shares_at_the_fermi_level_percent": {"Cu 3d": 18, "Al 3p": 15, "Zn 3d": 1, "the rest": 66}, "states_at_the_fermi_level_per_eV_per_atom_of_its_element": {"Cu 3d": 0.078, "Zn 3d": 0.007, "Al 3p": 0.38}}, "ground_state": {"method": "r²SCAN", "program": "our DFT code", "energy_above_hull_meV_per_atom": 18, "magnetic_order": "none"}, "notes_on_the_results": {"notes": ["Within 1.5 eV of the Fermi level the density of states, per eV and atom and averaged over about 0.1 eV, is highest (0.40) at −1.35 eV. Within 1.5 eV of the Fermi level it is lowest (0.18) at +1.10 eV.", "The rest of the states lies in shells that aren't named, such as most elements' outer s, or in no orbital, as between the atoms. At the Fermi level it is so large that the named shells are a poor description. Most metals' empty p shells aren't projected on, so their neighbours' counts and shares take in part of that weight.", "The remaining notes are on the crystal's structure and ground state.", "Started from a learned potential's guess instead, DFT relaxes the crystal into another form, with space group P2_1/m and 12.30 Å³ per atom, which is 6 meV per atom lower, and which the energy above the hull doesn't count."]}, "run_times": {"this_property": ["Our DFT code, r²SCAN single point with density of states (20 atoms, 250 k-points, 1,224-point k-mesh for the density of states): 2.5 min on 16 vCPUs (Intel Xeon)."]}}